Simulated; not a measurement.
{"material": "amorphous Ta₀.₆Mg₀.₄O₁.₉ on 4H-SiC", "family": "amorphous insulators on GaN and silicon carbide", "design": {"channel": "4H-SiC", "host": "Ta", "guest": "Mg", "share": 0.4, "nitrogen": 0}, "what": "one cell of amorphous Ta₀.₆Mg₀.₄O₁.₉", "formula": "Mg15Ta22O70", "method": "Quenched from the melt with the learned potential PET-MAD, which also gave the vibrations, and relaxed with its cell in r²SCAN (our DFT code). The gap with vibrations is from one snapshot, so its difference from the gap at rest is noisy. A gap is at Γ. It passes over one filled level for every 20 anions, and up to as many empty ones that are spread over fewer than ten atoms. The optical permittivity is from r²SCAN in VASP.", "check_against_measurements": {"summary": "Barriers for holes were compared with 18 photoemission values from three groups, mostly of simple oxides on GaN. A change of insulator within one group's values was 0.63 eV off, against 1.03 eV for predicting no change, but among the metal oxides alone it was hardly better than predicting no change. Barriers for electrons failed the same check (1.6 eV off, no better than no change), and oxynitrides, the interface's own dipole and the other properties are unchecked.", "properties": {"barrier for holes": {"bar": "missed, with an error in a change of 0.63 eV, where 0.5 was allowed and predicting no change gives 1.03", "least_change_taken_as_resolved": "0.65 eV"}}, "failed": {"barrier for electrons": "an error in a change of 1.63 eV, against a bar of 0.50 and 1.60 for predicting no change"}}, "known_limit": "Against 12 measured cases on GaN and SiC, ten of this method's conduction edges were within about 0.8 eV, as often high as low. MgO's was about 3 eV too low, and that of an oxide of Al and Ti 1.5 eV too high. So a change in the barrier for electrons between insulators was no better than predicting none.", "caveats": ["By our own rule, a cell is partly crystallised if its cations' strongest Bragg peak is over half a perfect crystal's. Glassy ones have 0.15 to 0.4 of it, and some lie between.", "The hybrid's gaps of these glasses can miss those of real films by about 2 eV either way. Silica's is 9.9 eV against a measured 8.9 (Afanas'ev and Stesmans, 2000), and MgO's barriers on GaN are 2.3 eV for holes and 0.1 for electrons, against a measured 1.2 and 2.8 (Supardan and colleagues, 2019)."], "quench_ps": 14.7, "partly_crystallised": false, "density_g_cm3": 6.022, "optical_permittivity_zz": 3.442, "gap_ev": {"r2scan": 4.291, "hse06": 5.396, "dielectric_dependent_pbe0": 6.557, "dielectric_dependent_pbe0_with_vibrations": 6.404}, "cations": {"Mg": {"anions_around": 4.867, "median_bond_angstrom": 2.034}, "Ta": {"anions_around": 5.591, "median_bond_angstrom": 1.958}}, "largest_force_left_ev_angstrom": 0.033, "structure_from_learned_potential": {"lattice_angstrom": [[11.477, 0.0, 0.0], [0.0, 11.477, 0.0], [0.0, 0.0, 11.477]], "sites_fractional": [["O", 0.8869, 0.5018, 0.3971], ["Ta", 0.0391, 0.184, 0.373], ["O", 0.6846, 0.3182, 0.4717], ["O", 0.8614, 0.5289, 0.8276], ["Mg", 0.7354, 0.6016, 0.4782], ["Mg", 0.6426, 0.162, 0.7432], ["Mg", 0.9665, 0.0314, 0.0972], ["Ta", 0.5751, 0.3856, 0.3635], ["Ta", 0.8518, 0.5442, 0.2401], ["Ta", 0.8908, 0.2153, 0.8471], ["O", 0.1768, 0.4737, 0.7101], ["O", 0.5388, 0.3694, 0.0294], ["O", 0.8999, 0.7456, 0.949], ["O", 0.3937, 0.9963, 0.3325], ["O", 0.0944, 0.0744, 0.4859], ["O", 0.5038, 0.8625, 0.6992], ["O", 0.9056, 0.2393, 0.4507], ["Ta", 0.8291, 0.3504, 0.5523], ["O", 0.6273, 0.5382, 0.8359], ["O", 0.0177, 0.911, 0.7733], ["O", 0.4508, 0.2809, 0.4286], ["O", 0.299, 0.1816, 0.5411], ["O", 0.4015, 0.8287, 0.1506], ["Mg", 0.4005, 0.0135, 0.7153], ["O", 0.7855, 0.0899, 0.8172], ["O", 0.2684, 0.0258, 0.0998], ["O", 0.9971, 0.1204, 0.2359], ["O", 0.5393, 0.8535, 0.4745], ["O", 0.3249, 0.9471, 0.5756], ["O", 0.6627, 0.5226, 0.3479], ["O", 0.7427, 0.9637, 0.611], ["O", 0.3777, 0.7271, 0.3755], ["Ta", 0.5766, 0.8831, 0.8525], ["Ta", 0.6678, 0.0133, 0.1422], ["Ta", 0.5878, 0.5055, 0.6834], ["O", 0.7691, 0.303, 0.9299], ["O", 0.2941, 0.6707, 0.5997], ["O", 0.9576, 0.8464, 0.3518], ["O", 0.76, 0.7665, 0.4819], ["Ta", 0.4746, 0.8374, 0.3126], ["O", 0.5417, 0.0388, 0.8396], ["Ta", 0.1111, 0.0533, 0.8555], ["O", 0.6156, 0.304, 0.235], ["O", 0.1357, 0.7654, 0.1744], ["O", 0.8102, 0.6994, 0.2289], ["O", 0.3242, 0.4042, 0.9573], ["O", 0.5694, 0.3305, 0.7101], ["Ta", 0.6571, 0.8292, 0.5944], ["Mg", 0.063, 0.4809, 0.4491], ["O", 0.4334, 0.4656, 0.2825], ["Ta", 0.0988, 0.7808, 0.3297], ["Ta", 0.3753, 0.4295, 0.1294], ["Mg", 0.2775, 0.3048, 0.3954], ["O", 0.9895, 0.5494, 0.1663], ["O", 0.2586, 0.4602, 0.4755], ["Ta", 0.0015, 0.5016, 0.7668], ["Ta", 0.4379, 0.2708, 0.6019], ["O", 0.0802, 0.9414, 0.9835], ["Mg", 0.1258, 0.5941, 0.0679], ["O", 0.4699, 0.4538, 0.5569], ["O", 0.7734, 0.442, 0.1329], ["Ta", 0.5208, 0.7221, 0.0724], ["Ta", 0.0391, 0.7817, 0.8746], ["O", 0.1699, 0.7302, 0.9569], ["O", 0.0385, 0.6676, 0.757], ["O", 0.7052, 0.8023, 0.7784], ["Ta", 0.6871, 0.3185, 0.0738], ["Mg", 0.8002, 0.7838, 0.0795], ["O", 0.4499, 0.5767, 0.0553], ["O", 0.3456, 0.2715, 0.1678], ["Mg", 0.7926, 0.8431, 0.3289], ["O", 0.1111, 0.4872, 0.917], ["O", 0.671, 0.6875, 0.0167], ["O", 0.2354, 0.1476, 0.3214], ["Ta", 0.3126, 0.5187, 0.6264], ["Mg", 0.8817, 0.9974, 0.7042], ["O", 0.9689, 0.447, 0.6034], ["Mg", 0.2313, 0.8589, 0.0651], ["Mg", 0.4803, 0.481, 0.906], ["Mg", 0.3986, 0.794, 0.5661], ["O", 0.1249, 0.6307, 0.3894], ["O", 0.0145, 0.3342, 0.8094], ["O", 0.4624, 0.7898, 0.9252], ["O", 0.1065, 0.3324, 0.3663], ["Mg", 0.2919, 0.5767, 0.3454], ["O", 0.5115, 0.0823, 0.144], ["O", 0.2456, 0.5146, 0.1696], ["Ta", 0.3563, 0.1045, 0.1994], ["O", 0.5762, 0.7317, 0.2313], ["O", 0.8091, 0.2644, 0.6834], ["O", 0.1846, 0.2064, 0.8945], ["O", 0.3266, 0.3229, 0.7201], ["Mg", 0.7551, 0.6507, 0.8703], ["O", 0.7394, 0.4881, 0.6051], ["O", 0.735, 0.1607, 0.1102], ["O", 0.6318, 0.9043, 0.0232], ["O", 0.004, 0.1208, 0.7431], ["Ta", 0.2558, 0.0354, 0.4611], ["O", 0.5062, 0.1301, 0.6365], ["O", 0.1983, 0.8941, 0.3868], ["Ta", 0.2069, 0.3599, 0.8487], ["O", 0.5992, 0.6575, 0.6079], ["O", 0.6429, 0.9403, 0.2865], ["O", 0.8254, 0.9411, 0.1427], ["O", 0.4248, 0.5362, 0.7537], ["O", 0.9716, 0.1429, 0.9674], ["O", 0.251, 0.0043, 0.8016]]}, "structure_after_r2scan": {"lattice_angstrom": [[11.364, -0.007, 0.17], [-0.007, 11.58, -0.141], [0.17, -0.141, 11.456]], "sites_fractional": [["O", 0.8893, 0.5119, 0.3962], ["Ta", 0.0434, 0.1861, 0.3688], ["O", 0.6821, 0.3236, 0.4754], ["O", 0.861, 0.5278, 0.8365], ["Mg", 0.7426, 0.5994, 0.4818], ["Mg", 0.6432, 0.1608, 0.7408], ["Mg", 0.966, 0.0321, 0.096], ["Ta", 0.5753, 0.3906, 0.3679], ["Ta", 0.8503, 0.5475, 0.2398], ["Ta", 0.8916, 0.2097, 0.8441], ["O", 0.1788, 0.4693, 0.712], ["O", 0.5386, 0.3685, 0.0344], ["O", 0.8995, 0.7473, 0.9449], ["O", 0.3896, 0.9988, 0.3347], ["O", 0.0873, 0.0792, 0.4863], ["O", 0.5001, 0.8619, 0.7001], ["O", 0.9041, 0.2431, 0.4456], ["Ta", 0.83, 0.3488, 0.5557], ["O", 0.6254, 0.5395, 0.837], ["O", 0.0215, 0.9076, 0.7708], ["O", 0.4508, 0.2795, 0.4258], ["O", 0.2979, 0.1833, 0.5422], ["O", 0.3991, 0.8305, 0.1547], ["Mg", 0.4042, 0.0145, 0.7145], ["O", 0.7858, 0.0866, 0.8115], ["O", 0.2706, 0.0257, 0.0993], ["O", 0.0007, 0.1229, 0.2316], ["O", 0.5375, 0.8536, 0.4755], ["O", 0.3194, 0.9513, 0.5778], ["O", 0.6663, 0.5241, 0.3493], ["O", 0.7438, 0.9592, 0.6094], ["O", 0.373, 0.7316, 0.3824], ["Ta", 0.5755, 0.8876, 0.8536], ["Ta", 0.6718, 0.0173, 0.1423], ["Ta", 0.5884, 0.5064, 0.6842], ["O", 0.7678, 0.2985, 0.9283], ["O", 0.2945, 0.6707, 0.6089], ["O", 0.9554, 0.8416, 0.3493], ["O", 0.7586, 0.7635, 0.4777], ["Ta", 0.4731, 0.8388, 0.314], ["O", 0.5387, 0.0412, 0.8354], ["Ta", 0.1112, 0.05, 0.8553], ["O", 0.6198, 0.3052, 0.2391], ["O", 0.1431, 0.7636, 0.1735], ["O", 0.8049, 0.6992, 0.2235], ["O", 0.322, 0.3973, 0.9603], ["O", 0.5678, 0.3326, 0.71], ["Ta", 0.6546, 0.8271, 0.5933], ["Mg", 0.0616, 0.4848, 0.4475], ["O", 0.4354, 0.4658, 0.2827], ["Ta", 0.0997, 0.7794, 0.3293], ["Ta", 0.3746, 0.4252, 0.1315], ["Mg", 0.2785, 0.3073, 0.3963], ["O", 0.9911, 0.5536, 0.1656], ["O", 0.2604, 0.464, 0.4752], ["Ta", 0.0019, 0.4974, 0.7714], ["Ta", 0.4414, 0.2683, 0.5986], ["O", 0.0801, 0.94, 0.9826], ["Mg", 0.1303, 0.596, 0.0674], ["O", 0.4738, 0.4527, 0.5546], ["O", 0.7764, 0.4419, 0.1307], ["Ta", 0.5117, 0.7178, 0.073], ["Ta", 0.0419, 0.7798, 0.8703], ["O", 0.1709, 0.7296, 0.9527], ["O", 0.039, 0.6619, 0.7547], ["O", 0.7025, 0.8016, 0.7753], ["Ta", 0.6885, 0.3179, 0.0766], ["Mg", 0.8005, 0.7863, 0.0788], ["O", 0.4448, 0.573, 0.0511], ["O", 0.3427, 0.2707, 0.1745], ["Mg", 0.7895, 0.8429, 0.3264], ["O", 0.1091, 0.4868, 0.9177], ["O", 0.6657, 0.7014, 0.013], ["O", 0.2308, 0.1478, 0.3255], ["Ta", 0.3135, 0.5198, 0.627], ["Mg", 0.8863, 0.9924, 0.6982], ["O", 0.9706, 0.4423, 0.6044], ["Mg", 0.2334, 0.8598, 0.0606], ["Mg", 0.4797, 0.4705, 0.9047], ["Mg", 0.3905, 0.7977, 0.5647], ["O", 0.1261, 0.6333, 0.391], ["O", 0.0154, 0.3303, 0.8087], ["O", 0.4603, 0.8001, 0.9338], ["O", 0.1082, 0.3352, 0.3663], ["Mg", 0.2941, 0.5789, 0.3468], ["O", 0.5142, 0.0859, 0.148], ["O", 0.2453, 0.514, 0.1722], ["Ta", 0.3554, 0.1044, 0.2014], ["O", 0.5659, 0.7232, 0.2306], ["O", 0.8088, 0.2609, 0.6837], ["O", 0.1838, 0.2043, 0.8922], ["O", 0.3277, 0.3193, 0.7205], ["Mg", 0.753, 0.6543, 0.8676], ["O", 0.7453, 0.4899, 0.6096], ["O", 0.742, 0.1624, 0.1116], ["O", 0.6461, 0.9243, 0.0104], ["O", 0.0088, 0.1158, 0.7402], ["Ta", 0.2512, 0.037, 0.4645], ["O", 0.51, 0.1297, 0.6311], ["O", 0.1931, 0.8949, 0.3913], ["Ta", 0.2068, 0.3559, 0.8487], ["O", 0.6012, 0.6553, 0.6088], ["O", 0.6355, 0.9335, 0.2808], ["O", 0.8277, 0.9407, 0.1496], ["O", 0.4227, 0.532, 0.756], ["O", 0.9697, 0.1386, 0.9641], ["O", 0.2555, 0.0006, 0.8066]]}, "run_times": ["r²SCAN and HSE06 on the channel's crystal in our DFT code (8 atoms): 8 s on 16 vCPUs (Intel Xeon).", "melt, quench and vibrations of the glass with PET-MAD, 6 runs (107 atoms): 2,184 to 2,443 s each on 4 vCPUs (AMD EPYC).", "r²SCAN relaxation of the glass in our DFT code, 6 runs (107 atoms): 145 to 549 s each on 16 vCPUs (AMD EPYC, Intel Xeon).", "levels of the glass in our DFT code, once with HSE06 and twice with dielectric-dependent PBE0, 6 runs (107 atoms): 219 to 254 s each on 16 vCPUs (AMD EPYC).", "melt and quench of the insulator on the channel with PET-MAD, 10 runs (276 atoms): 1,076 to 2,020 s each on 16 vCPUs (AMD EPYC).", "r²SCAN relaxation of the stack in our DFT code, 10 runs (372 atoms): 236 to 366 s each on 16 vCPUs (AMD EPYC, Intel Xeon)."]}